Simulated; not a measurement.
{"series": "Binding of L, with a charge of −2, to give Fe(II) with 1 × L, at a net charge of 0", "what_changes": "the ligand L", "about": "These values are gathered from the members' own records, and the series may have further members that aren't given here. A pair of members is compared in the methods that have both. The methods disagree on it if two put it in opposite orders, each by more than any stated margin, and it's otherwise too close to tell if one is within that margin. Signs are counted likewise. A percentage is null where the mean size is within the margin. Agreement between methods doesn't show that they're right.", "quantities": [{"quantity": "log₁₀ K of binding, with 12 outer waters", "methods_and_checks": ["Single points in def2-TZVPD and SMD water, with any CCSD(T) in a local approximation (DLPNO) and near its basis limit, on B3LYP-D4's structures and vibrations of the lowest forms that a learned potential proposed, at 25 °C. Any CCSD(T) has ωB97M-V's outer waters. All methods share their arrangements, which scatter by about 6 kJ/mol a solute, so small differences between members may be chance. Against 553 binding constants that were measured, or follow from measured constants, ωB97M-V's values with 12 outer waters were 2.5 powers of ten off on average (50% of their mean size), with a mean error of +1.8. The other methods' average misses were: PBE0-D3(BJ) 3.3, r²SCAN-D4 2.9, CCSD(T) 2.5 (on 131). Between like-charged cases that differ only in the ion or the ligand, the 2741 changes were off by 67% of their measured mean size, and 92% of the 1754 of a power of ten or more had the right sign. Within one oxidation state, the 2708 changes were off by 67% of their measured mean size, and 92% of the 1736 of a power of ten or more had the right sign. The check of ωB97M-V, whose marks were 2 powers of ten, 50% and 85%, was missed."], "members": [{"member": "1-hydroxyethane-1,1-diphosphonate, as C₂H₆O₇P₂²⁻", "note": "[Fe(H₂O)₆]²⁺ + C₂H₆O₇P₂²⁻ ⇌ [Fe(C₂H₆O₇P₂)(H₂O)₄] + 2 H₂O.", "ωB97M-V": 6.0, "PBE0-D3(BJ)": 8.2, "r²SCAN-D4": 7.6}, {"member": "L-tartrate, as C₄H₄O₆²⁻", "note": "[Fe(H₂O)₆]²⁺ + C₄H₄O₆²⁻ ⇌ [Fe(C₄H₄O₆)(H₂O)₃] + 3 H₂O.", "ωB97M-V": 6.0, "PBE0-D3(BJ)": 8.9, "r²SCAN-D4": 7.7}, {"member": "catecholate, as C₆H₄O₂²⁻", "note": "[Fe(H₂O)₆]²⁺ + C₆H₄O₂²⁻ ⇌ [Fe(C₆H₄O₂)(H₂O)₄] + 2 H₂O.", "ωB97M-V": 14.9, "PBE0-D3(BJ)": 15.0, "r²SCAN-D4": 14.4}, {"member": "malonate, as C₃H₂O₄²⁻", "note": "[Fe(H₂O)₆]²⁺ + C₃H₂O₄²⁻ ⇌ [Fe(C₃H₂O₄)(H₂O)₄] + 2 H₂O.", "ωB97M-V": 5.0, "PBE0-D3(BJ)": 6.7, "r²SCAN-D4": 6.5}, {"member": "oxalate, as C₂O₄²⁻", "note": "[Fe(H₂O)₆]²⁺ + C₂O₄²⁻ ⇌ [Fe(C₂O₄)(H₂O)₄] + 2 H₂O.", "ωB97M-V": 6.3, "PBE0-D3(BJ)": 7.1, "r²SCAN-D4": 6.7}], "agreement": {"margin": 0.5, "all methods": {"on_each_member's_sign": {"agree": 5, "disagree": 0}, "on_each_pair's_order": {"agree": 6, "disagree": 0, "too_close_to_tell": 4}}, "PBE0-D3(BJ) against ωB97M-V": {"on_each_member's_sign": {"agree": 5, "disagree": 0}, "on_each_pair's_order": {"agree": 6, "disagree": 0, "too_close_to_tell": 4}, "mean_difference": 1.54, "mean_absolute_difference_as_percent_of_the_mean_size": 20.2, "mean_absolute_difference_in_changes_between_members_as_percent_of_their_mean_size": 34.8}, "r²SCAN-D4 against ωB97M-V": {"on_each_member's_sign": {"agree": 5, "disagree": 0}, "on_each_pair's_order": {"agree": 6, "disagree": 0, "too_close_to_tell": 4}, "mean_difference": 0.94, "mean_absolute_difference_as_percent_of_the_mean_size": 14.9, "mean_absolute_difference_in_changes_between_members_as_percent_of_their_mean_size": 27.9}}}, {"quantity": "log₁₀ K of binding, with no outer waters", "methods_and_checks": ["Single points in def2-TZVPD and SMD water, with any CCSD(T) in a local approximation (DLPNO) and near its basis limit, on B3LYP-D4's structures and vibrations of the lowest forms that a learned potential proposed, at 25 °C. Each species' form was chosen by ωB97M-V, allowing for outer waters, and so needn't be its lowest without them, or in another method. Against 553 binding constants that were measured, or follow from measured constants, ωB97M-V's values with no outer waters were 9.3 powers of ten off on average (185% of their mean size), with a mean error of +9.3. The other methods' average misses were: PBE0-D3(BJ) 10.0, r²SCAN-D4 10.1, LC-ωPBE-D3(BJ) 10.4, CCSD(T) 9.1 (on 188). Between like-charged cases that differ only in the ion or the ligand, the 2741 changes were off by 121% of their measured mean size, and 93% of the 1754 of a power of ten or more had the right sign. Within one oxidation state, the 2708 changes were off by 120% of their measured mean size, and 93% of the 1736 of a power of ten or more had the right sign. The check of ωB97M-V, whose marks were 2 powers of ten, 50% and 85%, was missed."], "members": [{"member": "1-hydroxyethane-1,1-diphosphonate, as C₂H₆O₇P₂²⁻", "note": "[Fe(H₂O)₆]²⁺ + C₂H₆O₇P₂²⁻ ⇌ [Fe(C₂H₆O₇P₂)(H₂O)₄] + 2 H₂O.", "ωB97M-V": 14.0, "PBE0-D3(BJ)": 15.1, "r²SCAN-D4": 14.7, "LC-ωPBE-D3(BJ)": 15.0}, {"member": "L-tartrate, as C₄H₄O₆²⁻", "note": "[Fe(H₂O)₆]²⁺ + C₄H₄O₆²⁻ ⇌ [Fe(C₄H₄O₆)(H₂O)₃] + 3 H₂O.", "ωB97M-V": 10.2, "PBE0-D3(BJ)": 10.2, "r²SCAN-D4": 10.2, "LC-ωPBE-D3(BJ)": 11.0}, {"member": "catecholate, as C₆H₄O₂²⁻", "note": "[Fe(H₂O)₆]²⁺ + C₆H₄O₂²⁻ ⇌ [Fe(C₆H₄O₂)(H₂O)₄] + 2 H₂O.", "ωB97M-V": 24.1, "PBE0-D3(BJ)": 24.0, "r²SCAN-D4": 25.0, "LC-ωPBE-D3(BJ)": 24.8}, {"member": "malonate, as C₃H₂O₄²⁻", "note": "[Fe(H₂O)₆]²⁺ + C₃H₂O₄²⁻ ⇌ [Fe(C₃H₂O₄)(H₂O)₄] + 2 H₂O.", "ωB97M-V": 12.8, "PBE0-D3(BJ)": 13.0, "r²SCAN-D4": 13.7, "LC-ωPBE-D3(BJ)": 13.2}, {"member": "oxalate, as C₂O₄²⁻", "note": "[Fe(H₂O)₆]²⁺ + C₂O₄²⁻ ⇌ [Fe(C₂O₄)(H₂O)₄] + 2 H₂O.", "ωB97M-V": 13.7, "PBE0-D3(BJ)": 13.4, "r²SCAN-D4": 14.3, "LC-ωPBE-D3(BJ)": 14.0}], "agreement": {"margin": 0.5, "all methods": {"on_each_member's_sign": {"agree": 5, "disagree": 0}, "on_each_pair's_order": {"agree": 8, "disagree": 0, "too_close_to_tell": 2}}, "PBE0-D3(BJ) against ωB97M-V": {"on_each_member's_sign": {"agree": 5, "disagree": 0}, "on_each_pair's_order": {"agree": 8, "disagree": 0, "too_close_to_tell": 2}, "mean_difference": 0.18, "mean_absolute_difference_as_percent_of_the_mean_size": 2.3, "mean_absolute_difference_in_changes_between_members_as_percent_of_their_mean_size": 10.7}, "r²SCAN-D4 against ωB97M-V": {"on_each_member's_sign": {"agree": 5, "disagree": 0}, "on_each_pair's_order": {"agree": 9, "disagree": 0, "too_close_to_tell": 1}, "mean_difference": 0.62, "mean_absolute_difference_as_percent_of_the_mean_size": 4.1, "mean_absolute_difference_in_changes_between_members_as_percent_of_their_mean_size": 7.2}, "LC-ωPBE-D3(BJ) against ωB97M-V": {"on_each_member's_sign": {"agree": 5, "disagree": 0}, "on_each_pair's_order": {"agree": 9, "disagree": 0, "too_close_to_tell": 1}, "mean_difference": 0.64, "mean_absolute_difference_as_percent_of_the_mean_size": 4.3, "mean_absolute_difference_in_changes_between_members_as_percent_of_their_mean_size": 6.2}}}, {"quantity": "the product's shortest bond from the centre to that ligand, in Å", "methods_and_checks": ["B3LYP-D4 in C-PCM water, with no outer waters. Each species' form was chosen by ωB97M-V, allowing for outer waters, and so needn't be its lowest without them, or in another method."], "members": [{"member": "1-hydroxyethane-1,1-diphosphonate, as C₂H₆O₇P₂²⁻", "note": "In [Fe(C₂H₆O₇P₂)(H₂O)₄].", "B3LYP-D4": 2.065}, {"member": "L-tartrate, as C₄H₄O₆²⁻", "note": "In [Fe(C₄H₄O₆)(H₂O)₃].", "B3LYP-D4": 2.065}, {"member": "catecholate, as C₆H₄O₂²⁻", "note": "In [Fe(C₆H₄O₂)(H₂O)₄].", "B3LYP-D4": 2.048}, {"member": "malonate, as C₃H₂O₄²⁻", "note": "In [Fe(C₃H₂O₄)(H₂O)₄].", "B3LYP-D4": 2.031}, {"member": "oxalate, as C₂O₄²⁻", "note": "In [Fe(C₂O₄)(H₂O)₄].", "B3LYP-D4": 2.066}]}]}